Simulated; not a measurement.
{"formula": "Sr3Au9Sn2", "space_group": "Immm", "property": "Mössbauer parameters", "of": {"nucleus": "119Sn"}, "method": {"name": "r²SCAN", "program": "dft", "known_error": "In our tests its isomer shifts missed 27 measured ones by 0.12 mm/s on average, and its splittings were typically a quarter off, and too large for tin(II)."}, "notes": ["The parameters are for atoms at rest. Velocities are for the γ ray of 23.87 keV. The splitting has the sign of eQVzz, for the excited level's tabulated quadrupole moment Q of −132 mb (Stone, IAEA, INDC(NDS)-0833, 2021).", "The isomer shift is against CaSnO₃ or SnO₂, from the density at the nucleus by a straight line that is fitted to the measured shifts of 27 sites. How well it ranks similar crystals hasn't been tested.", "Spin–orbit coupling is left out, which can move the gradients at and beside Au and Sn. In our tests it moved some heavy elements' by next to nothing, and Bi's in Bi₂Se₃ by over half."], "values": {"sites": {"Sn": {"isomer_shift_mm_per_s": 2.23, "quadrupole_splitting_mm_per_s": 0.77, "Vzz_1e21_V_per_m2": -8.79, "asymmetry": 0.62, "Vzz_axis": "along c"}}}, "structure": {"cell": {"a": 4.726, "b": 9.705, "c": 14.086}, "sites": [["Sr", "2a", 0, 0, 0], ["Sr", "4i", 0, 0, 0.2849], ["Au", "2d", 0.5, 0, 0.5], ["Au", "8l", 0, 0.2896, 0.1407], ["Au", "8l", 0, 0.3599, 0.3429], ["Sn", "4h", 0, 0.1836, 0.5]], "relaxed_in": "r²SCAN", "starting_structure": "a calculated one from the Alexandria database"}, "ground_state": {"method": "r²SCAN", "program": "dft", "energy_above_hull_meV_per_atom": 30, "magnetic_order": "none"}, "notes_on_the_results": {"notes": ["By Löwdin's projections, Sn's valence shell holds 1.58 s and 2.86 p electrons, of which the p orbital along the axis of Vzz holds 1.03 electrons, and the two across it 0.91 each on average. These counts move charge from anions to cations, so they compare only between sites with like neighbours, and to about 0.03 electron. In our tests an imbalance of under 0.2 electron followed the gradient poorly. In a few test crystals an s electron was worth about +3.6 mm/s of shift, and a p electron −0.4."]}, "run_times": {"this_property": ["r²SCAN single point with electric field gradients, 2 runs (14 atoms): 10 s (288 k-points) and 20 s (675 k-points) on 16 vCPUs (AMD EPYC).", "r²SCAN single point (14 atoms, 288 k-points): 18 s on 16 vCPUs (AMD EPYC).", "Together these used 13 vCPU-minutes."]}}